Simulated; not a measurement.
{"formula": "BS", "space_group": "R-3m", "property": "point defect", "of": {"defect": "S vacancy"}, "method": {"name": "DD-RSH-CAM supercell at one k-point, with the atoms held where r²SCAN+rVV10 left them after a search in PBEsol, and corrected for its size", "program": "VASP 6.6.1, with our DFT code for the band gap and the permittivities, and pydefect 0.10.1 for the correction", "known_error": "Seven anion vacancies' levels were 0.2 eV from measured ones on average."}, "notes": ["Charges from +2 to −4 were calculated, in a supercell of 64 atoms whose images lie 9.8 Å apart. There, at one mean-value k-point, away from Γ, VASP relaxed 22 defect structures with PBEsol, and then, with r²SCAN+rVV10, the best at each charge that the defect held. A relaxation stops, often at its first step in the second functional, once it is predicted to gain under 4 meV more in the first or 8 meV in the second, and that gain is counted. One that runs out of steps may have up to 50 meV left. The size correction (after Kumagai and Oba) uses a static permittivity of 4.0 to 7.6 by axis.", "Only the nearest neighbours are listed, so longer bonds may be left out.", "The remaining notes are on the crystal's structure and ground state.", "The gap in r²SCAN+rVV10 is typically 20 to 30% too narrow, by our tests."], "caution": "Some of these results are doubtful; see the notes after them.", "values": {"host_band_gap_eV": 3.33, "stable_charges": [2, 1, 0, -2], "transition_levels": [{"charges": "+2/+1", "above_valence_band_eV": 0.07, "below_conduction_band_eV": 3.26}, {"charges": "+1/0", "above_valence_band_eV": 0.68, "below_conduction_band_eV": 2.65}, {"charges": "0/-2", "above_valence_band_eV": 1.55, "below_conduction_band_eV": 1.78}]}, "structure": {"cell": {"a": 3.05, "c": 20.446}, "sites": [["B", "6c", 0, 0, 0.0415], ["S", "6c", 0, 0, 0.251]], "relaxed_in": "r²SCAN+rVV10", "starting_structure": "a calculated one from the Open Quantum Materials Database"}, "ground_state": {"method": "r²SCAN+rVV10", "program": "our DFT code", "energy_above_hull_meV_per_atom": 0, "magnetic_order": "none"}, "notes_on_the_results": {"notes": ["VASP then ran DD-RSH-CAM on seven of the defect's structures and on the perfect cell, with the atoms held. Those are the states that were stable in r²SCAN or might become so, and the hybrid hasn't tested any other charge. The valence-band top is the perfect cell's highest level, moved by r²SCAN's step from its k-point to the true top, and the gap of 3.3 eV is DD-RSH-CAM's by our DFT code. DD-RSH-CAM's share of exact exchange falls from 100% at short range to 17% at long range, which is the inverse of the crystal's electronic permittivity, and is half way between at 0.3 Å.", "As the Fermi level rises through the gap, the defect's charge goes from +2 to +1, then 0, then −2. (+2/+1) lies 0.07 eV above the valence-band top and 3.26 eV below the conduction-band bottom. (+1/0) lies 0.68 eV above the valence-band top and 2.65 eV below the conduction-band bottom. (0/−2) lies 1.55 eV above the valence-band top and 1.78 eV below the conduction-band bottom. It takes more than one electron at once (negative U), and there the charge −1 lies 0.50 eV higher.", "Counting from the valence-band top, the study from r²SCAN+rVV10's energies, in HSE06's gap of 3.0 eV, has (+1/0) at 0.37 eV; (0/−2) at 1.30 eV. That puts (+1/0) 2.59 eV and (0/−2) 1.65 eV below HSE06's conduction-band bottom.", "At a charge of 0, its 3 nearest B (at first 1.95 Å away) move about 0.05 Å outwards. At a charge of +1, with one unpaired electron and 63% of the atoms' spin on three B, its 3 nearest B (at first 1.95 Å away) move about 0.25 Å outwards. At a charge of −2, one B atom nearby moves 1.6 Å, and then has 3 B at 1.72 to 1.80 Å. At a charge of +2, its 3 nearest B (at first 1.95 Å away) move about 0.35 Å outwards.", "That near the valence-band top, and at so high a charge, (+2/+1) may not lie in the gap at all, given the error of the correction for the cell's size."]}, "run_times": {"this_property": ["Our DFT code, r²SCAN DFPT permittivity and Born charges with their ground state (4 atoms, 200 k-points, further k-points of its own for the field's response): 9 s on 4 vCPUs (Intel Xeon 6975P-C).", "Our DFT code, RPA@r²SCAN dielectric matrix at one q-point with its ground state (4 atoms, 16 k-points, 493 empty bands, 150 eV screening cutoff): 3 s on 4 vCPUs (AMD EPYC).", "Our DFT code, DD-RSH-CAM single point (4 atoms, 200 k-points): 7 s on 16 vCPUs (AMD EPYC).", "Our DFT code, DD-RSH-CAM's screened stand-in single point with band energies (4 atoms, 200 k-points, bands at 3 k-points): 14 s on 16 vCPUs (AMD EPYC).", "Our DFT code, r²SCAN single point, 2 runs (4 atoms): 2 s (200 k-points) and 3 s (722 k-points) on 4 vCPUs (Intel Xeon 6975P-C).", "Our DFT code, r²SCAN single point with band energies, 3 runs (4 atoms): from 5 s (200 k-points, bands at 34 k-points) to 12 s (200 k-points, bands at 105 k-points) on 4 vCPUs, summing to 22 s.", "Our DFT code, HSE06 single point with band energies (4 atoms, 200 k-points, bands at 3 k-points): 14 s on 16 vCPUs (AMD EPYC).", "Our DFT code, r²SCAN DFPT Γ-point phonons, permittivity and Born charges with their ground state (4 atoms, 200 k-points, further k-points of its own for the field's response): 16 s on 4 vCPUs (AMD EPYC).", "pydefect, finite-size charge corrections, 30 runs: 2 to 3 s each on 4 vCPUs (AMD EPYC), summing to 67 s.", "Its runs, timed or not, include those on the perfect crystal, and the semilocal search for the defect's structures."]}}